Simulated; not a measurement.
{"material": "amorphous SiO₂/largely crystalline HfO₂ with an oxide layer of 50% Ta and 50% W, at 3.6×10¹⁴ cations/cm²", "family": "thinner and thicker dipole layers between amorphous silica and largely crystalline hafnia", "design": {"dopant": "W", "codopant": "Ta", "share": 50, "cations": 4}, "added_cations_1e14_per_cm2": {"Ta": 1.81, "W": 1.81}, "method": "Learned potentials made this structure. NEP89 quenched the two films, and PET-MAD relaxed them, and then, with every mass set to 25 u, melted the middle of the stack at 5000 K, held it at 3200 K for 4.5 ps, cooled it to 1400 K in 9 ps and then to 100 K, and relaxed it. r²SCAN at 500 eV (PAW, Γ point, dipole correction) then relaxed it for up to 12 steps, towards 0.12 eV/Å. Atoms tagged 0 stayed where the potentials put them, and those tagged 2 moved as one body. The undoped stacks' and crystalline oxides' values were calculated beforehand in the DFT code, with the same PAW files. A threshold shift is the vacuum step of a blank, which is the same stack with a layer of HfO₂, less this stack's. The blank's layer has as many cations as this one. What HSE06 adds to the blank is taken from a blank with eight. No cell was tested for whether bonds still join the silica to the hafnia.", "check_against_measurements": "At this dose the method failed its check. With La, Al and Y, mean shifts from the blank were 0.165 V off, where predicting no shift gives 0.166, though the three came out in the measured order. From the stack with no layer, which wasn't the check's zero, they were 0.05 V off. The measured values were interpolated or scaled from other doses, and the other elements and quantities are unchecked at this one. Measured with Ta alone, in other stacks: about +0.1 V from a cap of unknown dose (Sato et al., VLSI Symposium 2008). No measured shift was compared for W.", "limits": "There is no silicon channel, gate metal or fixed charge, and the layer was put at the interface by hand. The potentials have no explicit long-range electrostatics. PET-MAD's energies favour large dipoles more than r²SCAN's do, so it probably exaggerates differences between layers. The slab's free faces can set its gap. The melt's height is fixed by an assumed volume for each oxide, which the added thickness mostly repeats.", "note": "This is one small glass. Its step scatters from glass to glass by 0.6 to 1.2 V, depending on the layer, so only the mean of many is a prediction. A state's shares are as the DFT code divides it among the atoms, and another division would give other shares.", "zero_of_the_shifts": "The blank only adds HfO₂ to HfO₂, which should shift nothing, yet its vacuum step lies 0.21 ± 0.05 V from that of the stack with no layer, for an unknown cause. So the zero of these shifts is unsure by about that much, and those from the blank were mostly more negative than the measured ones. This layer's mean shift is negative from the blank and positive from the stack with no layer, so the calculation doesn't show which way it moves a threshold.", "threshold_shift_of_all_cells_V": {"mean": -0.165, "standard_error": 0.078, "cells": 126, "mean_from_the_stack_with_no_layer": 0.047}, "r2SCAN": {"vacuum_step_hafnia_less_silica_eV": -1.381, "slab_gap_eV": 3.112, "highest_filled_state_shares": {"O": 0.94, "Si": 0.0, "Hf": 0.05, "W": 0.0, "Ta": 0.0}, "lowest_empty_state_shares": {"O": 0.38, "Si": 0.01, "Hf": 0.05, "W": 0.55, "Ta": 0.01}, "threshold_shift_V": -0.501, "largest_force_left_eV_per_angstrom": 0.335, "dopants": {"Ta": {"effective_coordination_number": 4.51, "oxygen_bond_angstrom": 1.897, "share_of_its_oxygens_on_Si": 0.3, "share_of_its_oxygens_on_Hf": 0.6}, "W": {"effective_coordination_number": 4.01, "oxygen_bond_angstrom": 1.816, "share_of_its_oxygens_on_Si": 0.12, "share_of_its_oxygens_on_Hf": 0.62}}, "Si_O_Si_bridges": 45, "oxygens_on_one_Si": 6, "O_O_bonds": 0}, "structure_from_the_learned_potentials": {"cell_angstrom": [10.5, 10.5, 29.0], "elements": "O O Si O O O O Si O O O Si O O O Si O Si Si O O O O O O O Si O Si Si O O O Si O O Si O Si O Si O O O O Si O O Si O Si O O O O Si O O Si O O Si Si O O Si Si O Si Si O O O Hf O Hf O Hf Hf Hf Hf Hf O O O O O Hf O O O O O O O Hf O Hf O Hf O Hf O O Hf O Hf O Hf O O O Hf O O O O Hf O O O O O Hf O Hf Hf O O O Hf O Hf O O O O Hf O Hf O O O O O O W O O O Ta O O O W O O O Ta", "tags": "011101100111100111110100110110010101000001100110000011000111101100001101111222121222221211121211222122211122121111222122121211211211111122222121111111111111111", "positions_angstrom": [[8.967, 6.445, 8.528], [9.732, 9.428, 12.795], [0.918, 0.581, 15.257], [4.858, 6.757, 10.103], [9.405, 0.626, 8.415], [7.912, 5.648, 12.634], [9.258, 4.838, 10.612], [9.169, 3.607, 6.66], [5.308, 5.463, 5.701], [2.305, 3.663, 13.422], [7.463, 8.344, 12.979], [7.229, 7.02, 12.115], [3.362, 7.765, 11.96], [7.286, 8.563, 8.292], [1.901, 3.538, 7.941], [0.448, 10.448, 12.466], [8.193, 0.633, 10.567], [2.055, 4.378, 9.302], [9.51, 0.015, 9.892], [2.738, 9.495, 10.006], [4.008, 9.13, 7.781], [3.742, 5.094, 11.94], [6.119, 5.39, 8.133], [0.86, 5.498, 9.202], [4.407, 10.306, 11.761], [7.608, 0.58, 13.023], [3.455, 10.267, 8.777], [8.273, 2.954, 12.104], [3.122, 9.311, 11.571], [6.698, 5.622, 6.582], [3.082, 10.198, 5.619], [0.209, 0.461, 10.924], [2.336, 0.606, 7.953], [8.255, 9.644, 13.422], [7.866, 4.524, 6.234], [0.41, 0.986, 13.728], [9.377, 0.523, 6.788], [7.292, 7.122, 6.226], [1.704, 3.716, 6.339], [3.676, 7.601, 5.486], [1.979, 0.696, 6.358], [1.888, 9.742, 12.504], [5.608, 3.988, 18.049], [3.804, 6.419, 7.666], [4.608, 0.813, 9.299], [2.934, 3.679, 11.915], [6.099, 1.87, 11.221], [8.884, 2.026, 6.335], [8.414, 7.812, 9.203], [9.402, 3.874, 8.245], [4.685, 5.792, 8.857], [0.396, 0.261, 6.21], [1.763, 3.749, 10.773], [9.226, 6.844, 15.235], [2.661, 4.949, 5.776], [9.754, 5.168, 9.15], [0.123, 4.007, 5.977], [10.145, 4.524, 13.047], [7.574, 1.547, 11.738], [3.679, 4.613, 9.354], [7.649, 7.324, 10.579], [7.172, 8.71, 6.658], [8.843, 4.46, 12.1], [3.664, 2.301, 11.525], [8.358, 9.813, 6.289], [4.127, 9.036, 6.165], [3.829, 6.07, 6.083], [2.122, 2.226, 5.782], [4.365, 6.547, 11.641], [4.689, 1.196, 10.93], [5.762, 9.239, 5.992], [9.532, 8.894, 9.67], [5.528, 3.137, 14.074], [7.892, 6.388, 16.616], [8.151, 9.751, 15.026], [3.886, 9.406, 21.98], [0.384, 5.524, 23.46], [2.133, 1.569, 23.083], [0.366, 7.613, 16.125], [7.381, 4.162, 21.99], [4.089, 6.865, 16.587], [2.134, 6.821, 23.088], [9.124, 5.572, 21.508], [7.386, 7.97, 23.514], [9.122, 0.321, 21.496], [0.384, 7.967, 23.51], [3.872, 9.495, 19.894], [0.383, 4.158, 21.985], [7.365, 9.558, 19.911], [4.138, 1.492, 19.475], [3.824, 4.447, 19.895], [5.636, 8.291, 21.699], [7.039, 1.514, 19.216], [2.133, 5.571, 21.504], [0.356, 10.072, 19.678], [3.652, 3.06, 18.378], [7.381, 2.717, 23.512], [7.383, 9.408, 21.98], [9.13, 3.045, 21.696], [9.42, 5.998, 19.354], [9.133, 8.291, 21.696], [0.382, 9.407, 21.981], [7.378, 0.275, 23.454], [0.395, 4.477, 19.634], [8.948, 0.305, 19.339], [5.557, 10.166, 17.375], [9.129, 1.571, 23.082], [5.632, 3.045, 21.698], [2.271, 0.25, 19.377], [5.635, 5.574, 21.506], [7.042, 4.607, 15.958], [7.346, 6.516, 18.744], [0.412, 3.245, 17.699], [1.455, 6.532, 14.622], [3.885, 0.272, 23.453], [2.135, 3.042, 21.693], [0.384, 2.715, 23.505], [7.619, 3.17, 18.225], [5.631, 0.322, 21.494], [3.884, 7.966, 23.51], [7.388, 4.264, 19.918], [2.134, 8.292, 21.696], [0.579, 7.008, 19.726], [5.635, 6.821, 23.092], [2.009, 7.017, 17.285], [5.74, 5.55, 19.412], [5.631, 1.568, 23.083], [8.352, 10.228, 17.517], [4.193, 6.615, 18.582], [0.375, 0.274, 23.453], [5.61, 0.063, 19.429], [4.291, 5.051, 15.69], [2.108, 5.903, 19.194], [3.762, 8.64, 15.57], [4.331, 2.333, 16.522], [7.083, 2.101, 16.399], [7.38, 5.525, 23.47], [9.132, 6.822, 23.092], [3.88, 2.714, 23.512], [3.884, 4.158, 21.987], [2.131, 0.319, 21.5], [2.964, 10.357, 17.498], [3.883, 5.524, 23.462], [9.066, 4.618, 17.75], [5.689, 6.721, 12.489], [0.59, 9.531, 15.641], [3.939, 10.365, 15.956], [1.803, 2.08, 18.714], [2.601, 0.627, 14.996], [2.209, 4.394, 17.79], [1.007, 4.784, 14.264], [6.044, 7.177, 16.41], [0.429, 4.176, 15.843], [9.4, 2.156, 18.608], [5.481, 3.64, 15.694], [5.466, 0.246, 15.008], [9.555, 7.235, 17.669], [0.499, 1.64, 16.362], [7.09, 0.218, 16.259]]}, "structure_after_r2SCAN": {"cell_angstrom": [10.5, 10.5, 29.0], "elements": "O O Si O O O O Si O O O Si O O O Si O Si Si O O O O O O O Si O Si Si O O O Si O O Si O Si O Si O O O O Si O O Si O Si O O O O Si O O Si O O Si Si O O Si Si O Si Si O O O Hf O Hf O Hf Hf Hf Hf Hf O O O O O Hf O O O O O O O Hf O Hf O Hf O Hf O O Hf O Hf O Hf O O O Hf O O O O Hf O O O O O Hf O Hf Hf O O O Hf O Hf O O O O Hf O Hf O O O O O O W O O O Ta O O O W O O O Ta", "tags": "011101100111100111110100110110010101000001100110000011000111101100001101111222121222221211121211222122211122121111222122121211211211111122222121111111111111111", "positions_angstrom": [[8.967, 6.445, 8.528], [9.832, 9.301, 12.722], [1.355, 0.249, 15.289], [4.893, 6.734, 10.109], [9.405, 0.626, 8.415], [7.976, 5.587, 12.636], [9.295, 4.81, 10.62], [9.169, 3.607, 6.66], [5.308, 5.463, 5.701], [2.261, 3.653, 13.39], [7.534, 8.251, 13.021], [7.278, 6.95, 12.116], [3.404, 7.684, 11.944], [7.286, 8.563, 8.292], [1.901, 3.538, 7.941], [0.536, 10.352, 12.478], [8.199, 0.565, 10.584], [2.054, 4.374, 9.301], [9.535, 0.004, 9.9], [2.761, 9.448, 9.983], [4.008, 9.13, 7.781], [3.803, 5.008, 11.918], [6.119, 5.39, 8.133], [0.86, 5.498, 9.202], [4.446, 10.23, 11.737], [7.779, 0.483, 13.072], [3.455, 10.267, 8.777], [8.315, 2.886, 12.074], [3.181, 9.221, 11.529], [6.698, 5.622, 6.582], [3.082, 10.198, 5.619], [0.224, 0.449, 10.967], [2.336, 0.606, 7.953], [8.394, 9.524, 13.417], [7.866, 4.524, 6.234], [0.639, 0.725, 13.868], [9.377, 0.523, 6.788], [7.292, 7.122, 6.226], [1.704, 3.716, 6.339], [3.676, 7.601, 5.486], [1.979, 0.696, 6.358], [1.951, 9.625, 12.456], [6.215, 3.612, 18.177], [3.804, 6.419, 7.666], [4.608, 0.813, 9.299], [2.914, 3.633, 11.918], [6.12, 1.757, 11.326], [8.884, 2.026, 6.335], [8.414, 7.812, 9.203], [9.402, 3.874, 8.245], [4.685, 5.792, 8.857], [0.396, 0.261, 6.21], [1.776, 3.705, 10.746], [10.062, 6.138, 15.308], [2.661, 4.949, 5.776], [9.754, 5.168, 9.15], [0.123, 4.007, 5.977], [10.18, 4.39, 13.095], [7.619, 1.464, 11.79], [3.674, 4.618, 9.341], [7.669, 7.317, 10.587], [7.172, 8.71, 6.658], [8.922, 4.385, 12.115], [3.673, 2.253, 11.537], [8.358, 9.813, 6.289], [4.127, 9.036, 6.165], [3.829, 6.07, 6.083], [2.122, 2.226, 5.782], [4.409, 6.466, 11.644], [4.702, 1.149, 10.947], [5.762, 9.239, 5.992], [9.55, 8.884, 9.653], [6.144, 2.848, 14.2], [8.535, 6.014, 16.705], [8.518, 9.506, 15.025], [4.522, 9.086, 22.074], [1.02, 5.205, 23.554], [2.769, 1.25, 23.177], [1.085, 7.292, 16.265], [8.017, 3.842, 22.084], [4.77, 6.582, 16.644], [2.77, 6.502, 23.182], [9.76, 5.252, 21.602], [8.022, 7.65, 23.609], [9.758, 0.002, 21.591], [1.02, 7.648, 23.605], [4.492, 9.166, 19.982], [1.019, 3.839, 22.079], [7.994, 9.225, 19.998], [4.754, 1.162, 19.562], [4.442, 4.143, 19.986], [6.272, 7.972, 21.793], [7.664, 1.174, 19.305], [2.768, 5.251, 21.599], [0.977, 9.739, 19.776], [4.239, 2.734, 18.482], [8.017, 2.397, 23.607], [8.019, 9.088, 22.074], [9.766, 2.726, 21.79], [10.051, 5.648, 19.455], [9.769, 7.972, 21.79], [1.018, 9.087, 22.076], [8.014, -0.045, 23.548], [1.019, 4.157, 19.755], [9.569, -0.036, 19.409], [6.112, 9.804, 17.484], [9.765, 1.251, 23.176], [6.268, 2.725, 21.793], [2.888, -0.07, 19.47], [6.271, 5.254, 21.6], [7.666, 4.244, 16.141], [7.959, 6.134, 18.766], [1.02, 2.889, 17.762], [2.069, 6.239, 14.794], [4.521, -0.048, 23.547], [2.771, 2.722, 21.788], [1.02, 2.395, 23.6], [8.242, 2.841, 18.327], [6.267, 0.002, 21.589], [4.52, 7.647, 23.604], [8.033, 3.943, 20.013], [2.77, 7.972, 21.79], [1.192, 6.671, 19.801], [6.271, 6.501, 23.187], [2.672, 6.765, 17.439], [6.356, 5.191, 19.503], [6.267, 1.248, 23.177], [8.971, 9.905, 17.568], [4.883, 6.284, 18.624], [1.011, -0.045, 23.547], [6.224, -0.271, 19.523], [4.954, 4.739, 15.851], [2.743, 5.578, 19.287], [4.322, 8.36, 15.654], [4.86, 2.018, 16.616], [7.608, 1.782, 16.532], [8.016, 5.205, 23.564], [9.768, 6.502, 23.186], [4.516, 2.394, 23.606], [4.52, 3.839, 22.081], [2.766, -0.0, 21.594], [3.494, 10.084, 17.556], [4.519, 5.204, 23.556], [9.709, 4.279, 17.86], [5.738, 6.651, 12.486], [1.079, 9.186, 15.665], [4.409, 10.11, 15.986], [2.413, 1.761, 18.828], [3.044, 0.266, 14.976], [2.799, 4.082, 17.884], [1.008, 4.734, 14.41], [6.721, 6.864, 16.419], [0.931, 3.77, 15.92], [10.014, 1.821, 18.709], [6.084, 3.294, 15.831], [5.962, 0.004, 15.132], [10.165, 6.912, 17.704], [1.07, 1.252, 16.491], [7.613, -0.099, 16.41]]}, "run_times": ["melt and quench of 2 cells with the learned potential PET-MAD, 64 runs (159 atoms): 2,509 to 5,052 s each on 4 vCPUs (AMD EPYC, Intel Xeon).", "r²SCAN relaxation, 128 runs (159 atoms): 104 to 680 s each on 16 vCPUs (AMD EPYC, Intel Xeon).", "HSE06 single point, 4 runs (159 atoms): 399 to 726 s each on 16 vCPUs (AMD EPYC)."]}